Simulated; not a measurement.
{"formula": "WFeNiIr", "space_group": "I-4m2", "property": "optical response and colour of a metal", "method": {"name": "r²SCAN", "program": "dft", "known_error": "In our tests on 21 metals, its reflectance near 633 nm missed the measured one by 4 percentage points in the median, but by 19 to 28 in copper, TiN and AuAl₂, and in an earlier test by 38 in VN."}, "notes": ["The spectrum is that of independent particles, without local fields or spin–orbit coupling. The free electrons' damping isn't calculated, but taken as 0.1 eV. The transitions between bands are smeared by 0.1 eV, and their lifetimes, which would smooth peaks and dips, are left out.", "A reflectance is a flat surface's at normal incidence, and the colour is that of its mirror reflection in daylight. They and ε are means over polarisations. The film is free-standing and has that mean ε, and the sunlight is AM1.5G. The sphere is far smaller than the wavelength, and a value for a range is a mean over photon energy. The dip is the lowest clear local minimum from 390 to 750 nm, and its place is only rough.", "These are the figures of the magnetic order that is given, and can change much with that order. The plasma energy and colour can be far off if the moments are false.", "The lowest plasmon is taken as the first energy at which ε₁ rises through zero with an ε₂ under 2, or under 5 if that zero is sharp. The strongest peak of energy loss can lie far higher. Over 8 eV ε₁ often grazes zero, so the plasmon can be many eV wide, and another zero could have counted. Its energy hasn't been tested against measurement.", "The remaining notes are on the crystal's structure and ground state.", "r²SCAN puts the magnetic metals Cr, Fe and Co too low in energy beside many of their compounds, so one that has been made can seem unstable, most of all where that element is among its competing phases.", "r²SCAN can give a metal moments that are too large, or that the real one lacks, and can choose the wrong order."], "structure": {"cell": {"a": 3.723, "c": 7.53}, "sites": [["W", "2a", 0, 0, 0], ["Fe", "2b", 0, 0, 0.5], ["Ni", "2c", 0, 0.5, 0.25], ["Ir", "2d", 0, 0.5, 0.75]], "relaxed_in": "r²SCAN", "starting_structure": "a calculated one from the Alexandria database"}, "values": {"unscreened_plasma_energy_of_free_electrons_eV": 4.45, "least_unscreened_plasma_energy_over_polarisations_eV": 4.02, "polarisation_of_plasmon_and_onset": "across c", "lowest_plasmon_eV": 15.59, "interband_onset_eV": null, "reflectance_percent": {"450 nm": 57, "550 nm": 59, "633 nm": 61, "650 nm": 61}, "permittivity_at_633_nm": {"ε1": 5.4, "ε2": 36}, "dip_in_reflectance": {"wavelength_nm": 430, "reflectance_percent": 56}, "interband_ε2": {"0.5 eV": 22, "0.75 eV": 49, "1 eV": 44, "1.25 eV": 36, "1.5 eV": 36, "2 eV": 35, "3 eV": 28, "5 eV": 11}, "colour_CIELAB": {"L*": 81, "a*": 1, "b*": 1, "C*": 2}, "sunlight_absorbed_by_an_opaque_piece_percent": 39, "daylight_through_a_10_nm_film_percent": 13, "width_of_hyperbolic_range_eV": 0.0, "absorption_of_a_small_sphere_in_water_um2_per_um3": {"400 to 700 nm": 8.2, "700 to 1350 nm": 3.2}, "mean_interband_ε2_from_800_to_2500_nm": 39}, "ground_state": {"method": "r²SCAN", "program": "dft", "energy_above_hull_meV_per_atom": 64, "magnetic_order": "ferromagnetic"}, "notes_on_the_results": {"notes": ["The free electrons' plasma energy is 4.45 eV (4.6 across c and 4.0 along c). The plasmon is given for light polarised across c, where the crystal conducts best. That polarisation's ε₁ first rises through zero at 0.58 eV, but with an ε₂ of 40 that is too damped to count as a plasmon. The lowest zero that is sharp, or has little loss, is the plasmon at 15.59 eV.", "Up to 8 eV, the mean ε₂ of the transitions between bands has a local peak of 49 at 0.8 eV. For light polarised across c, the ε₂ of the transitions between bands is already over 1 at 0.3 eV, the lowest energy that is looked at, so no onset is given. A clear window, in which it stays under 1 just above the plasmon, is looked for only where the plasmon lies under 5 eV.", "At 633 nm, depending on the polarisation, it reflects 63% across c and 57% along c, a contrast of 6 points.", "The absorption of a small sphere of it in water has no strong, clear peak between 0.5 and 5 eV, but rises to 44 μm² per μm³ by 5 eV. The sphere's plasmon needs ε₁ near −3.5 and a small ε₂.", "From 3.01 eV to 3.49 eV, ε₁ is negative for one polarisation and positive for another, and that is the widest of several such stretches. But to count as hyperbolic it has to be larger in size than ε₂ in both, and no such range is 0.05 eV wide. Within that stretch it comes nearest at 3.19 eV, where ε is −4.4 + 28i across c and 4.9 + 31i along c."]}, "run_times": {"this_property": ["r²SCAN single point with independent-particle optics (4 atoms, 3,888 k-points, 972-point k-mesh for the optics, 72 bands, k·p interpolation between the k-points, spin-polarised): 2.2 min on 4 vCPUs (AMD EPYC)."]}}